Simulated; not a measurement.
{"formula": "MgHg4S5", "space_group": "P3m1", "property": "second-order optical susceptibility", "method": {"name": "r²SCAN perturbation theory to third order, for the electrons at low frequency with the ions held, on the structure from r²SCAN+rVV10", "program": "The DFT code, with our own scripts for the figures over directions", "known_error": "The error of these figures isn't known, since our tests against measurement counted no such run."}, "notes": ["The response has local fields but no excitons, and keeps r²SCAN's own gap, which is about 0.2 eV on its k-mesh, though a mesh can miss the band edges.", "The values leave out spin–orbit coupling.", "The remaining notes are on the crystal's structure and ground state.", "The ground state's two gaps alone don't show whether spin–orbit coupling has inverted the bands."], "caution": "Some of these results are doubtful; see the notes after them.", "values": {"powder_d_pm_per_V": null, "largest_d_with_pump_and_harmonic_polarised_alike_pm_per_V": null}, "structure": {"cell": {"a": 4.138, "c": 33.705}, "sites": [["Mg", "1a", 0, 0, 0], ["Mg", "1a", 0, 0, 0.1949], ["Hg", "1a", 0, 0, 0.3927], ["Hg", "1a", 0, 0, 0.596], ["Hg", "1a", 0, 0, 0.7995], ["Hg", "1b", "1/3", "2/3", 0.0954], ["Hg", "1b", "1/3", "2/3", 0.2905], ["Hg", "1b", "1/3", "2/3", 0.4943], ["Hg", "1b", "1/3", "2/3", 0.6977], ["Hg", "1b", "1/3", "2/3", 0.901], ["S", "1a", 0, 0, 0.1221], ["S", "1a", 0, 0, 0.3169], ["S", "1a", 0, 0, 0.5203], ["S", "1a", 0, 0, 0.7237], ["S", "1a", 0, 0, 0.9272], ["S", "1b", "1/3", "2/3", 0.0196], ["S", "1b", "1/3", "2/3", 0.2145], ["S", "1b", "1/3", "2/3", 0.4185], ["S", "1b", "1/3", "2/3", 0.622], ["S", "1b", "1/3", "2/3", 0.8254]], "relaxed_in": "r²SCAN+rVV10", "starting_structure": "a calculated one from the Alexandria database"}, "ground_state": {"method": "r²SCAN+rVV10", "program": "dft", "energy_above_hull_meV_per_atom": 52, "magnetic_order": "none"}, "notes_on_the_results": {"notes": ["This run failed a check, so its figures are only in these notes, as calculated, and aren't given as values. In r²SCAN+rVV10 the gap is only 0.18 eV, under our limit of 0.3 eV, below which a response of third order may be far off. In r²SCAN+rVV10 the least direct gap is only 0.18 eV, under our limit of 0.7 eV, below which a response of third order depends strongly on the gap, and may not be converged.", "d = χ⁽²⁾/2 in pm/V, with x along a and z along c: d₃₃ = −146, d₃₁ = +68.2, d₂₂ = −9.25, and symmetry gives the rest.", "Kurtz and Perry's root mean square over orientations, as for a powder, is 76.8 pm/V. With the pump and its harmonic polarised alike, d reaches 146 pm/V, along c.", "The electrons' refractive index at low frequency is 3.083 for light polarised across c and 2.745 along it. Miller's ratio, the powder's d over the cube of the mean susceptibility of 7.85, is 0.159 pm/V. The run bounds its own numerical error at 1.11 pm/V in an entry of d.", "The remaining notes are on the crystal's structure and ground state.", "In r²SCAN+rVV10, a gap as narrow as this crystal's is often half the real one, or less."]}, "run_times": {"this_property": ["r²SCAN DFPT Raman tensors and χ⁽²⁾ with their ground state (20 atoms, 36 k-points, 242-point k-mesh for the density and further k-points of its own for the field's response): 35 min on 16 vCPUs (AMD EPYC)."]}}